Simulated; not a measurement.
{"title": "The resistivity that dilute Zr adds to NiAl", "method": "Plane-wave PAW DFT in our DFT code, at 570 eV with a Fermi–Dirac smearing of 0.1 eV. In a small cell of 64 sites, r²SCAN relaxed each defect from one or more shaken starts with no symmetry, and the lowest end was searched for lower electronic and magnetic states in each functional but LAK, which is run without spin, and only where r²SCAN finds no moment. A moment that gains under 0.01 eV is dropped. That form, and up to two within 0.2 eV of it, were then relaxed with their symmetry held in a large cell of 216 sites at the crystal's own lattice, which chose between them. The resistivity is that of a lone defect in the infinite metal, to all orders in the large cell's self-consistent potential (on 4×4×4 k-points), and is averaged over its equivalent sites and orientations. One at.% is one defect for each 100 of the crystal's atoms. PBEsol, RPBE and LAK take the same structure, scaled to their own volume of the crystal. It's the cold, dilute limit, with no phonons, clusters or Kondo effect, and with no spin–orbit coupling unless that is named.", "our tests": "In our r²SCAN tests on about ten symmetric defects in six good metals, a denser mesh or a smearing of 0.04 eV changed the resistivity by at most 2%, and a cell of half the size by at most 4% (or 5% for one very weak scatterer). On 28 impurities' places, about twice as many fresh starts of the same kinds found nothing lower by more than about 0.01 eV, but other kinds of start often did. The functionals' spread is no bound on the error. Where H, B, C, N, O, F, P, S, Cl or Ar stands for a host atom, it was also searched from farther off that site. That found a lower form or pair at about one site in five, as their records say. Other guests had that search only in a few roomy hosts. About 600 of the searched sites also had a wider search in VASP, which led to a still lower form or pair at about 4% of them, so some of the rest probably have one too.", "lab check": "This method passed its lab check on elemental metals. The main method differed from the measured residual resistivities of 67 solutes and vacancies, in 12 elemental metals, by 30% on average, where our limit for passing is 35%. The 6 vacancies were off by a factor of 1.6 on average (5 too high), and the 12 solutes in cobalt by a factor of 1.6 on average (11 too low). The worst was a magnetic solute, too low by a factor of 4.9 in r²SCAN, but within a quarter in three other functionals. The main method differed from 6 less certain values, among them Ru's only two, by a factor of 2.3 on average. We found no measurement for Rh, Ir or a compound.", "host": {"formula": "NiAl", "structure": "CsCl type", "space group": "Pm-3m (221)", "a, b and c in r²SCAN, Å": [2.864, 2.864, 2.864]}, "defects": [{"defect": "Zr on the Ni site", "the added resistivity in the dilute limit, in µΩ·cm per at.%, as a mean over directions": {"r²SCAN": 19.5, "PBEsol": 19.6, "RPBE": 19.3, "LAK": 19.3}, "the methods' range, as % of their mean": 2, "that resistivity from the small cell, in r²SCAN": {"relaxed": 19.7, "with the host's atoms left on their sites": 21.2}, "the relaxed defect, in r²SCAN": {"nearest atoms' distances from it, Å (and those of their sites in the perfect crystal)": ["8 Al at 2.68 (2.48)", "6 Ni at 2.83 (2.86)"], "largest move of a host atom, Å": 0.2, "swelling of the crystal at a fixed number of sites, Å³, from the stress": 17.7, "Bader charge, e": 0.85, "host atoms' median Bader charges, e": {"Ni": -1.94, "Al": 1.94}}, "search": {"starts": 1}, "doubts": ["Some of these results are doubtful; see the notes after them."], "notes_on_the_results": {"doubts": ["Its r²SCAN energy of formation is about 0.3 eV lower than in the small cell, and so may not have converged.", "In r²SCAN it lies 0.2 eV above two separate defects, Zr on the Al site and Al on the Ni site, so it's probably only metastable against parting into those."]}}, {"defect": "Zr on the Al site", "the added resistivity in the dilute limit, in µΩ·cm per at.%, as a mean over directions": {"r²SCAN": 7.96, "PBEsol": 8.12, "RPBE": 7.77, "LAK": 7.73}, "the methods' range, as % of their mean": 5, "that resistivity from the small cell, in r²SCAN": {"relaxed": 8.03, "with the host's atoms left on their sites": 8.04}, "the relaxed defect, in r²SCAN": {"nearest atoms' distances from it, Å (and those of their sites in the perfect crystal)": ["8 Ni at 2.56 (2.48)", "6 Al at 2.92 (2.86)"], "largest move of a host atom, Å": 0.08, "swelling of the crystal at a fixed number of sites, Å³, from the stress": 10.9, "Bader charge, e": 1.47, "host atoms' median Bader charges, e": {"Ni": -1.94, "Al": 1.94}}, "search": {"starts": 1}}], "where it sits": {"about": "Each place's energy over the lowest one's, in eV, with any host atom that it replaces returned to the crystal. Vibrations are left out, and this doesn't say how much dissolves. The energies depend on the host's chemical potentials, and are given at the two outer bounds, where one of its own point defects costs nothing. A compound that forms a second phase first can stop an eV or more short of either. A functional is left out if those defects lack it, or if in it they would form by themselves. A place that is lowest at both bounds is lowest at any composition, and otherwise these don't settle it.", "at the bound that is rich in Ni": {"on the Ni site": {"r²SCAN": 3.02, "PBEsol": 2.86, "RPBE": 2.61}, "on the Al site": {"r²SCAN": 0.0, "PBEsol": 0.0, "RPBE": 0.0}}, "at the bound that is rich in Al": {"on the Ni site": {"r²SCAN": 0.97, "PBEsol": 0.87, "RPBE": 0.8}, "on the Al site": {"r²SCAN": 0.0, "PBEsol": 0.0, "RPBE": 0.0}}, "halfway between those": {"on the Ni site": {"r²SCAN": 2.0, "PBEsol": 1.87, "RPBE": 1.7}, "on the Al site": {"r²SCAN": 0.0, "PBEsol": 0.0, "RPBE": 0.0}}}, "series": ["The resistivity of Zr in place of an atom in conductors for wiring", "The resistivity of foreign atoms on the Ni site of NiAl", "The resistivity of foreign atoms on the Al site of NiAl"], "structures, in r²SCAN": {"crystal": {"primitive vectors, Å": [[2.864, 0.0, 0.0], [0.0, 2.864, 0.0], [0.0, 0.0, 2.864]], "atoms, Å": ["Ni 0 0 0", "Al 1.432 1.432 1.432"], "supercell, in primitive vectors": [[3, 3, 3], [-3, 3, -3], [-3, -3, 3]]}, "Zr on the Ni site": {"place in the crystal, Å": [0.0, 0.0, 0.0], "nearest atoms, from there": ["Zr 0 0 0", "Al 1.547 -1.547 -1.547", "Al -1.547 1.547 1.547", "Al 1.547 1.547 1.547", "Al 1.547 1.547 -1.547", "Al 1.547 -1.547 1.547", "Al -1.547 -1.547 -1.547", "Al -1.547 -1.547 1.547", "Al -1.547 1.547 -1.547", "Ni 2.833 0 0", "Ni -2.833 0 0", "Ni 0 0 2.833", "Ni 0 0 -2.833", "Ni 0 2.833 0", "Ni 0 -2.833 0", "Ni 0 2.891 -2.891", "Ni 0 -2.891 2.891", "Ni 0 -2.891 -2.891", "Ni 2.891 2.891 0", "Ni 2.891 -2.891 0", "Ni 2.891 0 2.891", "Ni 2.891 0 -2.891", "Ni -2.891 0 2.891", "Ni -2.891 2.891 0", "Ni 0 2.891 2.891", "Ni -2.891 -2.891 0", "Ni -2.891 0 -2.891"]}, "Zr on the Al site": {"place in the crystal, Å": [1.432, 1.432, 1.432], "nearest atoms, from there": ["Zr 0 0 0", "Ni 1.477 -1.477 -1.477", "Ni 1.477 1.477 -1.477", "Ni 1.477 -1.477 1.477", "Ni -1.477 -1.477 -1.477", "Ni -1.477 -1.477 1.477", "Ni -1.477 1.477 -1.477", "Ni -1.477 1.477 1.477", "Ni 1.477 1.477 1.477", "Al 2.921 0 0", "Al -2.921 0 0", "Al 0 0 2.921", "Al 0 0 -2.921", "Al 0 2.921 0", "Al 0 -2.921 0", "Al 0 2.871 -2.871", "Al 0 -2.871 2.871", "Al 0 -2.871 -2.871", "Al 2.871 2.871 0", "Al 2.871 -2.871 0", "Al 2.871 0 2.871", "Al 2.871 0 -2.871", "Al -2.871 0 2.871", "Al -2.871 2.871 0", "Al 0 2.871 2.871", "Al -2.871 -2.871 0", "Al -2.871 0 -2.871"]}}, "run_times": ["r²SCAN relaxation of the perfect crystal in our DFT code (2 atoms): 6 s on 8 vCPUs (AMD EPYC).", "r²SCAN relaxations from several starts, without symmetry, in our DFT code, 2 runs (64 atoms): 347 to 441 s each on 16 vCPUs (AMD EPYC, Intel Xeon 6975P-C).", "r²SCAN search for lower electronic states in our DFT code, 2 runs (64 atoms): 196 to 343 s each on 16 vCPUs (AMD EPYC, Intel Xeon 6975P-C).", "PBEsol stresses of the perfect crystal, for its volume, in our DFT code (2 atoms): 8 s on 8 vCPUs (AMD EPYC).", "PBEsol search for lower electronic states in our DFT code, 2 runs (64 atoms): 85 to 137 s each on 16 vCPUs (AMD EPYC, Intel Xeon Platinum 8488C).", "RPBE stresses of the perfect crystal, for its volume, in our DFT code (2 atoms): 9 s on 8 vCPUs (AMD EPYC).", "RPBE search for lower electronic states in our DFT code, 2 runs (64 atoms): 119 to 156 s each on 16 vCPUs (Intel Xeon).", "r²SCAN relaxation in our DFT code, 2 runs (216 atoms): 57 to 110 s each on 16 vCPUs (AMD EPYC, Intel Xeon 6975P-C).", "r²SCAN residual resistivity in our DFT code, 6 runs (64 to 216 atoms): 21 to 307 s each on 16 vCPUs (AMD EPYC, Intel Xeon, Intel Xeon 6975P-C).", "PBEsol residual resistivity in our DFT code, 2 runs (216 atoms): 263 to 402 s each on 16 vCPUs (Intel Xeon, Intel Xeon 6975P-C).", "RPBE residual resistivity in our DFT code, 2 runs (216 atoms): 525 to 651 s each on 16 vCPUs (Intel Xeon).", "LAK stresses of the perfect crystal, for its volume, in our DFT code (2 atoms): 10 s on 8 vCPUs (AMD EPYC).", "LAK residual resistivity in our DFT code, 2 runs (216 atoms): 259 to 724 s each on 16 vCPUs (AMD EPYC, Intel Xeon).", "r²SCAN single point on the perfect supercell in our DFT code, 2 runs (64 to 216 atoms): 8 to 26 s each on 16 vCPUs (AMD EPYC).", "PBEsol single point on the perfect supercell in our DFT code (216 atoms): 20 s on 16 vCPUs (AMD EPYC).", "RPBE single point on the perfect supercell in our DFT code (216 atoms): 25 s on 16 vCPUs (AMD EPYC).", "r²SCAN stresses of the perfect crystal, for its volume, in our DFT code (2 atoms): 9 s on 8 vCPUs (AMD EPYC)."]}